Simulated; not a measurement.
{"formula": "W12SiB6", "space_group": "Im-3", "property": "orbital make-up of the electronic states", "method": {"name": "r²SCAN, with Löwdin's projections of the states", "program": "our DFT code", "known_error": "In our tests on 61 crystals, our DFT code and VASP agreed within 0.05 eV on a centre and 1 point on a share nine times in ten, but another choice of orbitals often changes a share by 10 to 60% of itself, and typically moves a centre by 0.1 eV, or by 0.3 for an early metal's d and 0.7 for a metal's p."}, "notes": ["Our DFT code projects the states on free atoms' orbitals, made orthogonal by Löwdin's method, and our own script averages over energy, so counts and shares are approximate.", "A shell's centre is the mean energy of the middle 80% of its filled states, over all its element's atoms, and its marks are the means around their 10% and 90% points. Its count includes its share of the bonds, so a formally empty shell has one too.", "Energies are from the Fermi level, and states are counted down to −17 eV. A shell may have gaps between its marks, so its centre is a mean and needn't be a level. Weight in a distant band can pull a mark far out, and the centre too.", "Densities of states are of both spins, and are converged to about 5%, except beside narrow peaks and in dips. Those at the Fermi level are averaged over about 0.1 eV, so beside a steep edge they take in its tail.", "The rest of the states lies in shells that aren't named, such as most elements' outer s, or in no orbital, as between the atoms. Most metals' empty p shells aren't projected on, so their neighbours' counts and shares take in part of that weight.", "These states are calculated without spin–orbit coupling, which would split W 5d."], "values": {"filled_shells": {"W 5d": {"electrons_per_atom": 4.9, "centre_eV": -3.04, "lower_mark_eV": -6.6, "upper_mark_eV": -0.6}, "Si 3p": {"electrons_per_atom": 2.9, "centre_eV": -4.77, "lower_mark_eV": -7.2, "upper_mark_eV": -2.5}, "B 2p": {"electrons_per_atom": 2.6, "centre_eV": -4.78, "lower_mark_eV": -8.5, "upper_mark_eV": -1.8}}, "states_at_the_fermi_level_per_eV_per_atom": 0.46, "mean_states_per_eV_per_atom_in_ranges_from_the_fermi_level": {"−1.5 to 0 eV": 0.66, "−0.3 to 0 eV": 0.58, "0 to 0.3 eV": 0.36, "0 to 1.5 eV": 0.36}, "shares_at_the_fermi_level_percent": {"W 5d": 83, "B 2p": 7, "the rest": 10}, "states_at_the_fermi_level_per_eV_per_atom_of_its_element": {"W 5d": 0.6, "Si 3p": 0.018, "B 2p": 0.099}}, "structure": {"cell": {"a": 7.763}, "sites": [["W", "24g", 0, 0.1878, 0.294], ["Si", "2a", 0, 0, 0], ["B", "12e", 0.111, 0, 0.5]], "relaxed_in": "r²SCAN", "starting_structure": "a calculated one from the Alexandria database"}, "ground_state": {"method": "r²SCAN", "program": "our DFT code", "energy_above_hull_meV_per_atom": 116, "magnetic_order": "none"}, "notes_on_the_results": {"notes": ["Within 1.5 eV of the Fermi level the density of states, per eV and atom and averaged over about 0.1 eV, is highest (0.99) at −1.30 eV. It stays above half of that from −1.78 to −1.07 eV, which reaches beyond those 1.5 eV. Within 1.5 eV of the Fermi level it is lowest (0.32) at +1.35 eV."]}, "run_times": {"this_property": ["Our DFT code, r²SCAN single point with density of states (19 atoms, 7×7×7 k-mesh, 12×12×12 k-mesh for the density of states): 20 s on 16 vCPUs (Intel Xeon)."]}}